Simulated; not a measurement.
{"formula": "Bi2MoO6", "space_group": "P4_2/mnm", "property": "effective masses", "method": {"name": "r²SCAN without spin–orbit coupling or phonons, as the bare bands' conductivity masses, averaged over each edge's carriers at 300 K", "program": "The DFT code and BoltzTraP2 26.3.1", "known_error": "Without spin–orbit coupling, masses in compounds of Tl, Pb, Bi, Po or At can be far off, and in our tests on two lead chalcogenides were about four times the measured ones or more."}, "notes": ["A carrier's mass is the harmonic mean over directions.", "The distance to the next band is the least at one k-point, among the states within 0.1 eV of the edge.", "Spin–orbit coupling on its heavy atoms can change the masses markedly.", "The remaining notes are on the crystal's structure and ground state.", "With spin–orbit coupling a gap in r²SCAN is usually too narrow, so it needn't be nearer the real one than the gap without."], "caution": "The crystal's structure or ground state is in some doubt; see the notes after the results.", "structure": {"cell": {"a": 5.029, "c": 10.301}, "sites": [["Bi", "4e", 0, 0, 0.3359], ["Mo", "2a", 0, 0, 0], ["O", "4f", 0.2757, 0.2757, 0], ["O", "8j", 0.3189, 0.3189, 0.3623]], "relaxed_in": "r²SCAN", "starting_structure": "a calculated one from the Alexandria database"}, "values": {"electron_mass_mₑ": 0.64, "electron_masses_by_direction_mₑ": {"in the ab plane": 0.5, "along c": 1.6}, "electron_density_of_states_mass_mₑ": 1.2, "effective_density_of_conduction_states_at_300_K_per_cm3": 3.1e+19, "conduction_bottom_at": "M", "distance_to_the_next_conduction_band_eV": 0.0, "hole_mass_mₑ": 0.41, "hole_masses_by_direction_mₑ": {"in the ab plane": 1.4, "along c": 0.17}, "hole_density_of_states_mass_mₑ": 0.63, "effective_density_of_valence_states_at_300_K_per_cm3": 1.2e+19, "valence_top_at": "Γ", "distance_to_the_next_valence_band_eV": 0.2}, "ground_state": {"method": "r²SCAN", "program": "dft", "energy_above_hull_meV_per_atom": 152, "magnetic_order": "none"}, "notes_on_the_results": {"notes": ["Two bands meet at the conduction bottom, to within 5 meV.", "The remaining notes are on the crystal's structure and ground state.", "The crystal lies 152 meV per atom above another structure of this formula, a measured one (COD 9011351) in space group Pca2_1.", "At its size, the gap in r²SCAN is typically 20 to 40% too narrow, by our tests, and can be under half the real one."]}, "run_times": {"this_property": ["r²SCAN single point with band energies (18 atoms, 75 k-points, bands at 30 k-points): 14 s on 4 vCPUs (AMD EPYC).", "r²SCAN single point with band energies, 5 runs (18 atoms, 75 k-points): from 13 s (bands at 249 k-points) to 17 s (bands at 320 k-points) on 16 vCPUs (AMD EPYC), summing to 75 s.", "BoltzTraP2, band interpolation and Boltzmann transport (18 atoms, 4 bands, 658 irreducible k-points): 15 s on 4 vCPUs (Intel Xeon).", "Together these used 22 vCPU-minutes."]}}